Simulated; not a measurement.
{"property": "capture of carriers at a defect's level", "host": "Hf₀.₅Zr₀.₅O₂ in hafnia's polar orthorhombic form, with Hf and Zr in alternate (001) planes", "formula": "HfZrO4", "space_group": "Pc", "defect": "Sr on a site of Hf next to W on a site of Hf", "symbol": "Sr_Hf–W_Hf", "level": "(+3/+2)", "series": ["Capture at the levels of Sr_Hf–W_Hf in Hf₀.₅Zr₀.₅O₂ in hafnia's polar orthorhombic form, with Hf and Zr in alternate (001) planes", "Capture at the (+3/+2) level of Sr_Hf in Hf₀.₅Zr₀.₅O₂ in hafnia's polar orthorhombic form, with Hf and Zr in alternate (001) planes, alone and with a neighbouring defect", "Capture at the (+3/+2) level of W_Hf in Hf₀.₅Zr₀.₅O₂ in hafnia's polar orthorhombic form, with Hf and Zr in alternate (001) planes, alone and with a neighbouring defect"], "method": "Every value is calculated by DFT, and not measured, in our plane-wave PAW DFT code. Each is under its method's name: the screened hybrid HSE06; DD-r²SCAN, which is r²SCAN with a share of 1/ε∞ = 0.205 of unscreened exact exchange; the middle-range hybrid HISS; or plain r²SCAN, whose gap is too narrow. The cell has 144 sites, on r²SCAN's lattice, with one mean-value k-point and smooth cutoffs centred on 510 eV (HSE06 and HISS) and 540 eV (DD-r²SCAN and r²SCAN). Each charge's start came from a search of many sites, shapes and spins in r²SCAN and HSE06, on an earlier build. HSE06 relaxed those starts. To find two states that a downhill path joins, one charge's structure is then given the other charge and relaxed. Each method relaxed both states at those spins, and followed each along the line through the minima, with closed shells kept unpolarised. Lower electronic states were searched for at both minima's structures, and not at the other points. The points take a looser SCF tolerance than the default, which moved a test's energy by under 0.2 meV. Where the carrier leaves its orbital on the defect, the difference of the two curves is extended as a straight line. Levels have Kumagai and Oba's correction (Phys. Rev. B 89, 195205), and count from that method's own band edges. The ions beyond the cell are added, as a second vibration that a point charge displaces, to the relaxation energies, Huang–Rhys factors, light, barriers and cross-sections. Cross-sections follow Alkauskas, Yan and Van de Walle (Phys. Rev. B 90, 075202), on each method's anharmonic curves. All take HSE06's electron–phonon coupling with the bands within 26 meV of the edge, uncorrected for the cell's charge, and a point charge's Sommerfeld factor at HSE06's harmonic mean mass. That analysis is by our own code. There is no spin–orbit coupling, dispersion term, vibrational entropy or narrowing of the gap by vibrations.", "lab_check": {"result": "This kind missed most of the marks that were set before it was compared with measurements. Only its levels passed. The figures are HSE06's, mostly for Si, Ge and GaN, and no gate oxide or silicon nitride was checked.", "levels": "Passed in HSE06 and DD-r²SCAN, and missed in the other two. 55 of 57 were found, and missed by 0.13 eV on average (10% of the gap), and by up to 0.67. DD-r²SCAN's missed by 0.13, HISS's by 0.18 and r²SCAN's by 0.28. Differences within a host missed by 0.14 eV, which is 90% of their mean size, though those over 0.2 eV had the right sign in 93% of pairs. The only three in oxides (Ga₂O₃ and ZnO) were all about 0.4 eV too shallow (34 to 71% of their depth). HSE06's gaps of GaN and AlN are 8% too narrow, and the other hybrids' 5 to 16% too wide. Oxides' gaps may be further off.", "relaxation_energies": "Missed. 20 were too large by 0.17 eV on average (53% of the measured mean), as an offset and not a factor, and the other hybrids' were larger still. In GaN about 0.07 eV of that comes from how the measured ones are defined. Changes within a host were good to 28%, and those over 0.1 eV had the right sign in 96% of pairs. Ten phonon energies were 37% too low, largely as they leave out the ions beyond the cell.", "light": "Missed. All 16 energies were too low, by 0.45 eV on average (17%; DD-r²SCAN's missed by 12% and HISS's by 11%) and by up to 1.3 in ZnO, though changes over 0.2 eV within a host all had the right sign. Ten widths in GaN were within 11% on average, but their order was unreliable.", "cross_sections": "Missed badly. 30 of 44 got a value. The 16 that release under three times their relaxation energy were off by a median factor of 10, and by up to 10⁵. The other 14 were off by a median factor of about 6,000, and by up to 10¹⁰ or more, nearly all too low, as were all 7 at attractive centres.", "barriers": "Missed. The cross-sections' own had a value for only 11, which missed by 0.02 eV on average, or as much as their size. Of the 16 classical barriers on the curves, 8 were under 0.1 eV, and the rest were 0.12 to 2.3 eV. So a high barrier or a small cross-section here doesn't show that the real capture is slow."}, "known_error": "A random sample, of 69 levels of 25 defects, was repeated in HSE06 in a cell about twice as large, at one k-point. In gaps over 2 eV the levels moved by 0.3% of the gap on average, the relaxation energies by 1.5% of their mean and the barriers by 5% of theirs. In narrower gaps those were 1.3%, 7% and 27%, the last mostly in a few cases. Cross-sections typically moved under twofold, but at worst by over 10⁵ (in Ge). By the later, fuller set of those repeats, about one in nine distances between the minima, and one in seven Huang–Rhys factors, moved by 10% or more. Searching 26 crossings in all coordinates changed their barriers by about 20% of their mean, and lowered 5 by over 0.1 eV. In a small cell, VASP's HSE06 repeated 172 sums of the two relaxation energies to 0.3% of their mean in the wider gaps, and to 0.5% in the narrower. In one more it ended in another electronic state, and was 55% higher. A barrier that rests on an extended curve is rough. Searching 61 defects again, with three times the random moves, found a lower state at 7 of their 183 stable charges (4%).", "definitions": "Q is the mass-weighted distance along the straight line from the higher charge's minimum (x = 0) to the lower's (x = 1). A charge's relaxation energy is its energy at the other's structure above its own minimum. Its phonon energy is from the cell's curvature along Q about that minimum, and its Huang–Rhys factor counts the phonons in its relaxation. A barrier on the curves is the least classical energy at which the two states meet, with the carrier at its band's edge. Tunnelling or a crossing off the line can make a real activation energy far lower, and a repulsive centre's field adds to it. Marcus's is (released − λ)²/4λ, for the mean relaxation energy λ, where the two are within twofold. A capture is inverted if it releases more than the final charge's relaxation energy. Light's energies are vertical ones, between the level and that band's edge. They're given where they lie in the gap and both charges keep the carrier on the defect, and don't show that it glows. A width is at half height, for a Gaussian. It takes one vibration along the line for all those in the cell, and so is narrower than they would give wherever soft and stiff ones both take part. A cross-section is for direct capture by many phonons alone, into one final structure, and is the coefficient over √(3kT/m), with the density-of-states mass. It leaves out capture through excited or hydrogen-like states, other vibrations, Auger capture and light, so a real one can be far larger. The carrier is taken to be in its band, though many oxides trap holes by themselves. A host's atom between the sites, with an empty site beside it, has sometimes just swung aside by about 1 Å, with its bonds whole. A small v is a vacancy.", "notes_with_values_in_HSE06_unless_they_name_another_method": ["In this host HSE06 traps a hole with no defect, about 0.35 eV from its band's edge. So a defect binds one only by as much as its level is deeper than that.", "Some of these results are doubtful; see the notes after them."], "band_gap_eV": {"HSE06": 5.62, "DD-r²SCAN": 6.33, "HISS": 6.49, "r²SCAN": 4.47}, "level_above_valence_band_eV": {"HSE06": 0.44, "DD-r²SCAN": 0.78, "HISS": 0.84, "r²SCAN": -0.2}, "distance_between_the_minima_u½Å": {"HSE06": 3.1, "DD-r²SCAN": 3.11, "HISS": 3.14, "r²SCAN": 2.88}, "longest_move_of_an_atom_Å": {"HSE06": 0.35, "DD-r²SCAN": 0.35, "HISS": 0.36, "r²SCAN": 0.32}, "part_of_each_relaxation_energy_from_ions_beyond_the_cell_eV": 0.29, "states": [{"charge": 3, "net_spin_μB": 1, "structure_in_HSE06": "One Sr lies 0.30 Å from a 7-fold site of Hf, with 8 O at 2.31 to 2.75 Å. One W lies on a 7-fold site of Hf, with 7 O at 1.78 to 2.21 Å. Those two atoms are 3.79 Å apart. Of the host's other atoms, these have drawn together: O–O from 2.54 to 1.45 Å, O–Hf from 3.44 to 2.88 Å and Hf–O from 3.28 to 2.29 Å.", "relaxation_is_a_rough_one_from_an_extended_curve_in": "HSE06, DD-r²SCAN and r²SCAN", "relaxation_energy_eV": {"HSE06": 1.18, "DD-r²SCAN": 1.24, "HISS": 1.32, "r²SCAN": 0.84}, "phonon_energy_meV": {"HSE06": 32, "DD-r²SCAN": 32, "HISS": 34, "r²SCAN": 27}, "Huang_Rhys_factor": {"HSE06": 32.0, "DD-r²SCAN": 33.0, "HISS": 34.0, "r²SCAN": 24.0}}, {"charge": 2, "net_spin_μB": 0, "structure_in_HSE06": "One Sr lies 0.30 Å from a 7-fold site of Hf, with 8 O at 2.33 to 2.85 Å. One W lies on a 7-fold site of Hf, with 7 O at 1.77 to 2.24 Å. Those two atoms are 3.80 Å apart. Of the host's other atoms, these have drawn together: O–O from 2.54 to 1.45 Å and Hf–O from 3.28 to 2.31 Å.", "relaxation_energy_eV": {"HSE06": 1.64, "DD-r²SCAN": 1.67, "HISS": 1.83, "r²SCAN": 1.36}, "phonon_energy_meV": {"HSE06": 33, "DD-r²SCAN": 33, "HISS": 34, "r²SCAN": 32}, "Huang_Rhys_factor": {"HSE06": 45.0, "DD-r²SCAN": 45.0, "HISS": 48.0, "r²SCAN": 37.0}}], "electron_capture": {"reaction": "Sr_Hf–W_Hf(+3) + e⁻ → Sr_Hf–W_Hf(+2)", "centre": "attractive", "energy_released_eV": {"HSE06": 5.18, "DD-r²SCAN": 5.55, "HISS": 5.66, "r²SCAN": 4.67}, "barrier_rests_on_an_extended_curve_in": "HSE06, DD-r²SCAN, HISS and r²SCAN", "Marcus's_barrier_eV": {"HSE06": "over 2.5", "DD-r²SCAN": "over 2.5", "HISS": "over 2.5", "r²SCAN": "over 2.5"}, "emitted_light_eV": {"HSE06": 3.54, "DD-r²SCAN": 3.88, "HISS": 3.83, "r²SCAN": 3.31}, "its_width_at_0_K_eV": {"HSE06": 0.66, "DD-r²SCAN": 0.67, "HISS": 0.71, "r²SCAN": 0.62}, "doubts_on_the_cross_section": "In HSE06 the capture releases over three times its relaxation energy, where one vibration gives far too little, and other routes usually take over. An attractive centre often captures much faster through its hydrogen-like states.", "direct_multiphonon_cross_section_at_300_K_cm²": {"HSE06": "under 1e-24", "DD-r²SCAN": "under 1e-24", "HISS": "under 1e-24", "r²SCAN": "under 1e-24"}, "in_HSE06": {"coupling_eV_per_u½Å": 0.0095, "coupling_taken_at": "Sr_Hf–W_Hf(+3)", "Sommerfeld_factor_at_300_K": 28.0}}, "hole_capture": {"reaction": "Sr_Hf–W_Hf(+2) + h⁺ → Sr_Hf–W_Hf(+3)", "centre": "repulsive", "energy_released_eV": {"HSE06": 0.44, "DD-r²SCAN": 0.78, "HISS": 0.84, "r²SCAN": -0.2}, "barrier_rests_on_an_extended_curve_in": "DD-r²SCAN and r²SCAN", "barrier_on_the_curves_eV": {"DD-r²SCAN": 0.05, "HISS": 0.06}, "Marcus's_barrier_eV": {"HSE06": 0.17, "DD-r²SCAN": 0.08, "HISS": 0.09, "r²SCAN": 0.38}, "absorbed_light_that_frees_the_carrier_eV": {"HSE06": 2.08, "DD-r²SCAN": 2.45, "HISS": 2.67, "r²SCAN": 1.16}, "direct_multiphonon_cross_section_at_300_K_cm²": {"HSE06": 9.3e-20, "DD-r²SCAN": 3.4e-18, "HISS": 2.3e-18, "r²SCAN": 8.5e-24}, "its_range_among_the_hybrids_in_decades": 1.6, "in_HSE06": {"coupling_eV_per_u½Å": 0.039, "coupling_taken_at": "Sr_Hf–W_Hf(+3)", "Sommerfeld_factor_at_300_K": 0.00048, "coefficient_at_300_K_cm³_per_s": 6.9e-13, "cross_section_cm²": {"150 K": 8.4e-22, "450 K": 9e-19}, "its_activation_energy_near_300_K_eV": 0.16}}, "agreement_between_methods": {"the_level_lies": {"in the gap's lower half": "HSE06, DD-r²SCAN and HISS", "outside the gap": "r²SCAN"}, "the_lower_barrier_on_the_curves_is": {"the hole's": "HSE06, DD-r²SCAN, HISS and r²SCAN"}, "the_electron's_capture_is": {"inverted": "HSE06, DD-r²SCAN, HISS and r²SCAN"}, "the_hole's_capture_is": {"not inverted": "HSE06, DD-r²SCAN, HISS and r²SCAN"}, "range_of_λ_among_the_hybrids_as_percent_of_its_mean": 11}, "atoms_in_HSE06": {"orbital_that_takes_the_carrier": "By Löwdin's projections at x = 0.5 and one k-point, which can make like atoms differ, it has 45% on O14 (mostly p) and 34% on O12 (mostly p), and 8% on the half of the atoms that is furthest from the defect.", "bonds_and_near_distances_that_change_most_Å_from_+3_to_+2": ["O12–O14 2.19 → 2.64", "O12–Hf1 2.879 → 3.238", "O12–Sr1 2.637 → 2.406", "O14–Hf2 2.113 → 2.008", "O13–Sr1 2.753 → 2.854", "O12–Zr2 2.057 → 1.959", "O15–Zr2 2.124 → 2.216"], "columns": "atom | place at x = 0, in Å from the defect's middle | move to x = 1, in Å | moments at x = 0 and 1, in μB | Bader charges likewise", "nearest_atoms": ["W1 | 1.43 1.24 -0.03 | 0.01 0.01 0.01 | 0.00 0.00 | 3.23 3.23", "O1 | 0.64 -0.18 -0.73 | 0.02 0.01 -0.01 | 0.00 0.00 | -1.14 -1.14", "O2 | 2.32 2.50 -1.21 | 0.00 0.00 0.00 | 0.00 0.00 | -1.28 -1.28", "O3 | 1.84 0.24 1.60 | 0.04 0.03 0.00 | 0.00 0.00 | -1.27 -1.27", "O4 | 0.10 2.12 1.18 | 0.05 0.06 -0.02 | 0.00 0.00 | -1.32 -1.31", "O5 | 3.11 0.33 -0.62 | 0.02 0.00 0.00 | 0.00 0.00 | -1.30 -1.30", "O6 | 2.62 2.55 1.22 | 0.03 0.02 0.00 | 0.00 0.00 | -1.35 -1.35", "O7 | -0.16 2.17 -1.26 | -0.01 0.01 -0.01 | 0.00 0.00 | -1.33 -1.34", "O8 | -2.76 -2.59 1.35 | -0.01 0.01 -0.01 | 0.00 0.00 | -1.36 -1.36", "O9 | -2.94 -2.56 -1.35 | -0.01 -0.01 -0.01 | 0.00 0.00 | -1.37 -1.37", "O10 | -0.08 -2.85 -1.33 | 0.00 0.00 -0.01 | 0.00 0.00 | -1.38 -1.39", "O11 | 0.03 -2.83 1.31 | -0.01 -0.03 0.02 | 0.01 0.00 | -1.36 -1.36", "O12 | -0.66 -0.48 2.43 | 0.03 0.10 -0.33 | 0.45 0.00 | -1.07 -1.33", "O13 | -3.15 0.05 1.74 | -0.08 0.02 0.03 | 0.01 0.00 | -1.38 -1.38", "Zr1 | 1.10 -1.57 2.53 | -0.10 0.08 0.03 | 0.00 0.00 | 2.74 2.74", "Zr2 | -1.67 1.29 2.68 | 0.04 -0.07 -0.05 | 0.00 0.00 | 2.73 2.72", "O14 | 0.47 -0.44 4.30 | 0.05 -0.07 0.17 | 0.46 0.00 | -1.07 -1.36", "Hf1 | -1.30 -1.50 5.04 | 0.04 0.02 0.04 | 0.00 0.00 | 2.80 2.79", "Hf2 | 1.39 1.30 5.07 | -0.02 -0.09 0.00 | 0.01 0.00 | 2.79 2.78", "O15 | -2.87 2.58 3.86 | 0.00 0.00 0.00 | 0.00 0.00 | -1.38 -1.39"]}, "curves_in_HSE06": {"columns": "x | Q in u½Å | the cell's energy in eV above its own minimum, of Sr_Hf–W_Hf(+3) | of Sr_Hf–W_Hf(+2). Brackets mark a point that the curve leaves out, as one charge's electrons are changing their state there or before it, and a dash one that wasn't obtained.", "points": ["-1.32 | -4.11 | 2.615 | (7.190)", "-1.00 | -3.12 | 1.422 | (5.738)", "-0.69 | -2.13 | 0.624 | 4.111", "-0.37 | -1.14 | 0.166 | 2.625", "0.00 | 0.00 | 0.000 | 1.357", "0.25 | 0.78 | 0.067 | 0.745", "0.50 | 1.55 | 0.252 | 0.323", "0.75 | 2.33 | 0.519 | 0.079", "1.00 | 3.10 | (0.753) | 0.000", "1.33 | 4.13 | (0.877) | 0.133", "1.71 | 5.30 | (1.309) | 0.593", "2.09 | 6.49 | (2.082) | 1.398", "2.49 | 7.74 | (3.251) | 2.603"]}, "host_crystal": {"primitive_cell_Å": ["0.0000 5.0511 0.0000", "-0.0077 0.0000 5.0781", "5.2654 0.0000 -0.0080"], "supercell_matrix": [[-2, 1, -1], [1, -2, -1], [-1, -2, 1]], "nearest_image_Å": 12.5, "means_over_directions_in_r²SCAN": {"optical_permittivity": 4.88, "static_permittivity": 23.6, "mean_longitudinal_optical_phonon_meV": 83}, "masses_of_one_band_and_valley_in_HSE06": {"electron": {"density_of_states": 1.8, "harmonic_mean": 1.8}, "hole": {"density_of_states": 2.5, "harmonic_mean": 1.7}}}, "notes_on_the_results": {"notes_with_values_in_HSE06_unless_they_name_another_method": ["In r²SCAN the level lies outside the gap, so one of the two charges would give up its carrier to a band.", "With no defect, this host traps two holes in HSE06 as an O–O bond, and this level is little deeper than that, if at all. "]}, "run_times": ["HSE06 relaxation and search for lower electronic states in our DFT code, 3 runs (144 atoms): 29 to 31 s each on one H100.", "HSE06 in our DFT code: both charges' relaxations, the points of both curves, and the searches for lower electronic states (144 atoms): 275 s on one H100.", "HSE06 relaxation of the perfect supercell, and band edges in the primitive cell, in our DFT code (144 atoms): 24 s on one H200.", "HSE06 electron–phonon couplings with the band edges in our DFT code (144 atoms): 103 s on one H100.", "DD-r²SCAN in our DFT code: both charges' relaxations, the points of both curves, and the searches for lower electronic states (144 atoms): 305 s on one H100.", "DD-r²SCAN relaxation of the perfect supercell, and band edges in the primitive cell, in our DFT code (144 atoms): 24 s on one H200.", "HISS in our DFT code: both charges' relaxations, the points of both curves, and the searches for lower electronic states (144 atoms): 359 s on one H100.", "HISS relaxation of the perfect supercell, and band edges in the primitive cell, in our DFT code (144 atoms): 34 s on one H200.", "r²SCAN in our DFT code: both charges' relaxations, the points of both curves, and the searches for lower electronic states (144 atoms): 1,170 s on 32 vCPUs (AMD EPYC 9755).", "r²SCAN relaxation of the perfect supercell, and band edges in the primitive cell, in our DFT code (144 atoms): 17 s on 32 vCPUs (AMD EPYC)."]}